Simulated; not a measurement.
{"formula": "Sr3ScIrO6", "space_group": "R-3c", "property": "large polarons", "method": {"name": "r²SCAN, by Fröhlich's model and Feynman's solution of it, from the band masses, the Born charges and the vibrations at Γ", "program": "dft", "known_error": "In our tests on six simple semiconductors and halides, the electrons' coupling lay within 20% of the value that follows from measurements in five (listed by Devreese, arXiv:cond-mat/0004497) and was half of it in CuCl (whose measured phonon we took from memory), and holes, edges of d or f bands and compounds of Pb, Bi or Po weren't tested."}, "notes": ["Spin–orbit coupling is left out. Where an edge is made of the levels of Ir, other than s levels, it can change that carrier's mass severalfold, and the other values change with the mass.", "Masses are in electron masses, at the polar phonons' energy from each band edge, and α is the Fröhlich coupling. The model leaves out short-range forces, which can trap a carrier whatever its α.", "Here k is in the reciprocal vectors of the cell that is given.", "The remaining notes are on the crystal's structure and ground state.", "In our tests on compounds of Rh, Ir, Pd, Pt or Au with oxygen or a halogen, the gap in r²SCAN was typically 30 to 50% narrower than HSE06's, which may itself be too wide.", "With spin–orbit coupling a gap in r²SCAN is usually too narrow, so it needn't be nearer the real one than the gap without."], "values": {"electron_frohlich_coupling": 3.94, "electron_polaron_binding_meV": 214, "electron_polaron_mass_m_e": null, "hole_frohlich_coupling": 3.42, "hole_polaron_binding_meV": 187, "hole_polaron_mass_m_e": 4.4, "mean_longitudinal_polar_phonon_meV": 53}, "structure": {"cell": {"a": 9.674, "c": 11.141}, "sites": [["Sr", "18e", 0.3692, 0, 0.25], ["Sc", "6a", 0, 0, 0.25], ["Ir", "6b", 0, 0, 0], ["O", "36f", 0.0198, 0.1731, 0.3799]], "relaxed_in": "r²SCAN", "starting_structure": "a guess, made by putting other elements into another crystal's structure, and relaxing or resizing it with learned potentials"}, "ground_state": {"method": "r²SCAN", "program": "dft", "energy_above_hull_meV_per_atom": 0, "magnetic_order": "none"}, "notes_on_the_results": {"notes": ["ε∞ is 4.55 and ε₀ is 13.4, and 1/ε∞ − 1/ε₀, as a mean over directions, is 0.146. The longitudinal polar modes that screen most lie between 25 and 79 meV. One mean stands for them only roughly.", "Electrons, at Γ: the conductivity mass is 1.4, and α uses ⟨√m⟩² = 2.5. Summed over the polar modes, α is 3.94, and with a mean phonon of 51 meV the length √(ħ/2mω) is 5.5 Å. The polaron is bound by 214 meV, and its mass is 5.8. With the band's anisotropy, the coupling adds to the polaron's mass, to first order, as α = 6.14 would in a round band. By direction and band, the masses run from about 0.47 to 7.8 or more, so one mass stands for them only roughly. The polaron's mass counts as no value, since at so strong a coupling it rises steeply with any error in α, and the carrier may trap itself.", "Holes, at Γ: the conductivity mass is 1.8, and α uses ⟨√m⟩² = 1.9. Summed over the polar modes, α is 3.42, and with a mean phonon of 52 meV the length √(ħ/2mω) is 6.1 Å. The polaron is bound by 187 meV, and its mass is 4.4. With the band's anisotropy, the coupling adds to the polaron's mass, to first order, as α = 3.95 would in a round band. By direction and band, the masses run from about 0.83 to 3.5 or more, so one mass stands for them only roughly. Another valley at the zone-boundary point k = (0.5, 0.5, 0), 0.09 eV further from the gap, is left out.", "Each band within 0.12 eV of an edge is calculated out to 0.4 Å⁻¹ from it, and interpolated smoothly between the calculated directions. The conductivity mass is from the carriers' mean squared speed in those bands, by Boltzmann's weights. Their kT is set to two fifths of the phonons' energy, so that a parabolic band's current would be carried at that energy.", "For the coupling and the range of masses, a band is taken as a parabola in each direction, which understates α and the polaron's mass where it flattens further out. Where it doesn't reach the phonons' energy, the parabola is fitted where it comes nearest to that, and is rough. In the coupling, a split-off band counts by its Boltzmann factor at 300 K, or is left out if it's over 0.04 eV away and flat in some direction. A polaron's mass is the conductivity mass times the factor that Feynman's whole solution gives for the ellipsoid that best fits its band."]}, "run_times": {"this_property": ["r²SCAN DFPT Γ-point phonons, permittivity and Born charges with their ground state (22 atoms, 54 k-points, further k-points of its own for the field's response): 58 s on 16 vCPUs (AMD EPYC).", "r²SCAN single point with band energies (22 atoms, 32 k-points, bands at 56 k-points): 10 s on 16 vCPUs (AMD EPYC).", "r²SCAN single point with band energies, 3 runs (22 atoms, 32 k-points): from 17 s (bands at 17 k-points) to 22 s (bands at 25 k-points) on 4 vCPUs (AMD EPYC), summing to 61 s.", "Together these used 22 vCPU-minutes."]}}